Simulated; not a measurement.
{"formula": "NaBa4Sb3O12", "space_group": "Im-3m", "property": "point defect", "of": {"defect": "Mn on Sb's site"}, "method": {"name": "r²SCAN supercell at one k-point, searched from several starting structures in PBEsol, relaxed in VASP, given its energies by single points in our DFT code, corrected for its size, and set against HSE06's band edges", "program": "VASP 6.6.1 for the supercells' structures, with our DFT code for their energies, our DFT code for the band edges and the permittivity, and pydefect 0.10.1 for the correction", "known_error": "Twenty-nine levels of Ti to Cu, nearly all in tetrahedral semiconductors, were 0.2 eV from measured ones on average, but both in gaps of over 3.5 eV were 0.8 too high; formation energies were 0.5 eV off for Schottky and Frenkel pairs, nearly all in halides, and a like calculation of neutral oxygen vacancies was 0.8 eV off. All those tests but the oxygen vacancies' had VASP's energies for the supercells, and not our DFT code's. The cells weren't relaxed again in our DFT code, which would usually change the energies only slightly. A capture's relaxation and emission peak are more sensitive to that."}, "notes": ["Where Mn has a partly filled d or f shell, its levels are less sure, since r²SCAN misplaces such a shell.", "The remaining notes are on the crystal's structure and ground state.", "The gap in r²SCAN is typically 20 to 30% too narrow, by our tests."], "caution": "Some of these results are doubtful; see the notes after them.", "structure": {"cell": {"a": 8.3}, "sites": [["Na", "2a", 0, 0, 0], ["Ba", "8c", 0.25, 0.25, 0.25], ["Sb", "6b", 0, 0.5, 0.5], ["O", "12d", 0.25, 0, 0.5], ["O", "12e", 0.2724, 0, 0]], "relaxed_in": "r²SCAN", "starting_structure": "a measured one from the Crystallography Open Database"}, "values": {"host_band_gap_eV": 3.58, "stable_charges": [2, 1, 0, -1, -2], "transition_levels": [{"charges": "+2/+1", "above_valence_band_eV": 0.4, "below_conduction_band_eV": 3.18}, {"charges": "+1/0", "above_valence_band_eV": 1.15, "below_conduction_band_eV": 2.44}, {"charges": "0/-1", "above_valence_band_eV": 1.75, "below_conduction_band_eV": 1.83}, {"charges": "-1/-2", "above_valence_band_eV": 2.54, "below_conduction_band_eV": 1.04}], "formation_energy_with_fermi_level_at_valence_band_top_eV": {"+2": -0.06, "+1": 0.34, "0": 1.49, "-1": 3.24, "-2": 5.78}, "formation_energy_with_fermi_level_in_mid_gap_eV": 1.45, "growth_for_these_energies": {"favours_the_defect": "most", "chemical_potentials_from_elements_at_0_K_eV": {"Mn": -4.8, "Sb": -4.03}, "in_equilibrium_with": ["O₂ gas at 1000 K and 1 bar", "solid NaBa₃SbO₆ from the Materials Project", "solid Ba₆Mn₅O₁₆ from the Materials Project", "solid Na₃SbO₄ from the Materials Project"]}, "unpaired_electrons": {"+2": 0, "+1": 1, "0": 2, "-1": 3, "-2": 4}, "capture_of_a_carrier": {"charge_before": 0, "captures": "electron", "zero_phonon_line_eV": 1.83, "relaxation_energy_eV": null, "mean_phonon_energy_meV": null, "huang_rhys_factor": null, "classical_barrier_to_nonradiative_capture_eV": null, "emission_peak_if_radiative_eV": null, "emission_width_at_300_K_eV": null}}, "ground_state": {"method": "r²SCAN", "program": "our DFT code", "energy_above_hull_meV_per_atom": 0, "magnetic_order": "none"}, "notes_on_the_results": {"notes": ["Charges from +2 to −2 were calculated, in a supercell of 80 atoms whose images lie 11.7 Å apart. There, at one mean-value k-point, away from Γ, VASP relaxed 28 defect structures with PBEsol, and then, with r²SCAN, the best at each charge that the defect held. A relaxation stops, often at its first step in the second functional, once it is predicted to gain under 4 meV more in the first or 8 meV in the second, and that gain is counted. One that runs out of steps may have up to 50 meV left. The size correction (after Kumagai and Oba) uses a static permittivity of 23.", "Aligned by the mean electrostatic potential, HSE06's valence-band top lies 0.83 eV below r²SCAN's, and its conduction-band bottom 0.29 eV above r²SCAN's, whose gap is 2.46 eV with the supercell's settings. These values leave out spin–orbit coupling, which hardly changes the ground state's gap. Unless it is said below, a deep level stays put while those edges move, so its depth changes by that edge's shift.", "The formation energies and levels are from single points in our DFT code with r²SCAN, at the same k-point, on the structures that VASP relaxed: the perfect cell's and the defect's at charges of +2, +1, 0, −1 and −2. The elements' energies are our DFT code's too, as the chemical potentials are. The structures, the spins, the orbitals that decide which states count and the relaxation that follows a capture are VASP's. So are r²SCAN's own gap and band edges above, and the energy by which the perfect crystal traps a carrier, which therefore compares only roughly with the energies here.", "At a charge of +2, it has 5 O at 1.66 to 2.22 Å, where Sb had 6 O at 1.89 to 2.08 Å (of which 1 O is now 2.46 Å away), and lies 0.3 Å off the site. At a charge of +1, with one unpaired electron and 65% of the atoms' spin on one Mn, it has 4 O at 1.67 to 1.77 Å, where Sb had 6 O at 1.89 to 2.08 Å (of which 2 O are now 2.33 to 2.36 Å away), and lies 0.3 Å off the site. At a charge of 0, with two unpaired electrons and 88% of the atoms' spin on one Mn, it has 5 O at 1.73 to 2.24 Å, where Sb had 6 O at 1.89 to 2.08 Å (of which 1 O is now 2.37 Å away). At a charge of −1, with three unpaired electrons and 90% of the atoms' spin on one Mn, it has 6 O at 1.83 to 2.05 Å, where Sb had 6 O at 1.89 to 2.08 Å. At a charge of −2, with four unpaired electrons and 94% of the atoms' spin on one Mn, it has 6 O at 1.85 to 2.17 Å, where Sb had 6 O at 1.89 to 2.08 Å.", "At a charge of 0 the defect can capture an electron from the conduction-band bottom, which frees 1.83 eV. The energy that the atoms then give to phonons is too sensitive to the small forces that were left on the initial structure, so it isn't given, and nor is what follows from it. Any error in HSE06's gap passes into these energies. Transitions within Mn's own d or f shells weren't calculated.", "O₂ is taken as no richer than at 1000 K and 1 bar, and all else is at 0 K. With the Fermi level less than 0.03 eV above the valence-band top, or less than 0.69 eV below the conduction-band bottom, its energy is below zero, so it would form until it had pushed the Fermi level back.", "The level (+2/+1) lies inside r²SCAN's own valence band, and would leave the gap if it moved with that edge to HSE06's. By this method, the last hole at a charge of +2 is bound hardly more deeply, if at all, than one that traps itself in the perfect crystal, which gains 0.47 eV with its self-interaction avoided. So it may belong or pass to the host, and that charge may not be stable. Only the nearest neighbours are listed, so longer bonds may be left out. HSE06 often makes so wide a gap too narrow, by a few tenths of an eV or, in the widest, by over 2 eV, so levels may lie further from one edge or both than is given, and one just inside the true gap may be missed. The edges' error also passes into the formation energies of charged states, and of those with a shallow or localised carrier."]}, "run_times": {"this_property": ["Our DFT code, r²SCAN single point (20 atoms, 32 k-points): 13 s on 4 vCPUs (Intel Xeon).", "Our DFT code, HSE06 single point (20 atoms, 32 k-points): 36 s on 16 vCPUs (Intel Xeon).", "Our DFT code, r²SCAN single point with band energies (20 atoms, 4×4×4 k-mesh, bands at 4 k-points): 13 s on 4 vCPUs (Intel Xeon).", "Our DFT code, r²SCAN DFPT Γ-point phonons, permittivity and Born charges with their ground state (20 atoms, 4×4×4 k-mesh, further k-points of its own for the field's response): 60 s on 16 vCPUs (Intel Xeon).", "pydefect, finite-size charge corrections, 28 runs: 1 to 5 s each on 4 vCPUs, summing to 73 s.", "Our DFT code, r²SCAN single point, 6 runs (80 atoms, 1 k-point): from 23 s to 2.4 min (spin-polarised, charged cell) on 4 vCPUs (Intel Xeon), summing to 8.6 min.", "Its runs, timed or not, include those on the perfect crystal, and any on an element, but not those behind its hull of competing phases."]}}